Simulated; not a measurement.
{"formula": "YPt3", "space_group": "Pm-3m", "property": "relaxed structure and ground state", "method": {"name": "r²SCAN+D4", "program": "dft", "in_general": "The crystal is relaxed with density functional theory in a plane-wave PAW code, using r²SCAN+D4, with spin. That is r²SCAN, a meta-GGA functional, with the D4 correction for dispersion forces. DFT starts from a learned potential's guess (PET-MAD or PET-OMat) where that lies near the starting structure, and from the starting structure too where the guess goes far. A few collinear magnetic orders are tried wherever a moment survives, and the relaxation keeps the starting symmetry unless such an order lowers it. All this is at 0 K, for perfectly ordered crystals, without zero-point energy, spin–orbit coupling or a Hubbard U. D4 adds an attraction between pairs of atoms, whose strength goes by their elements, their numbers of neighbours and their estimated charges, and a term for triples. For many elements the pairs' strength can change abruptly with the number of neighbours, which put steps of up to 40 meV per atom in the energies of their measured crystals as we scaled the cells. Such steps turned up with Be, Na, Mg, K, Ca, Cr, Mn, Fe, Co, Ni, Rb, Sr, Tc, Ru, Pd, In, Sn, Cs, Ba, Eu, Re, Os, Tl and Pb, though seldom with some of them. Smaller ones, of up to about 7 meV per atom, also turned up with some of the other elements, most often Mo and W."}, "values": {"volume_Å3_per_atom": 17.03, "density_g_per_cm3": 16.43, "formation_energy_eV_per_atom": -1.058, "band_gap_eV": 0.0, "magnetic_order": "none"}, "structure": {"cell": {"a": 4.084}, "sites": [["Y", "1a", 0, 0, 0], ["Pt", "3c", 0, 0.5, 0.5]], "relaxed_in": "r²SCAN+D4", "starting_structure": "a measured one from the Crystallography Open Database", "before_relaxation": {"space_group": "Pm-3m", "cell": {"a": 4.069}, "sites": [["Y", "1a", 0, 0, 0], ["Pt", "3c", 0, 0.5, 0.5]]}}, "measured": ["Measured at an unlisted temperature: a = 4.069 Å (Erdmann and Keller, Journal of Solid State Chemistry 7, 40, 1973; COD 1537937). The relaxed volume is 1.1% larger."], "notes_on_the_results": {"notes": ["Relaxed YPt₃: space group Pm-3m, 4 atoms in the primitive cell, 17.03 Å³ per atom, 16.43 g/cm³", "Neighbours: Y has 12 Pt at 2.89 Å [cuboctahedron]. Pt has 4 Y at 2.89 Å and 8 Pt at 2.89 Å [cuboctahedron].", "Formation energy: −1.058 eV per atom, from hcp Y (space group P6_3/mmc, ferromagnetic in r²SCAN+D4, unlike the real metal; the moments lower it by about 40 meV per atom) and fcc Pt (space group Fm-3m).", "Magnetism: no moments. No lower state came from starting with parallel spins.", "Band gap (r²SCAN+D4): none, so it is a metal. The density of states at the Fermi level, averaged over about 0.1 eV, is 0.71 per eV per atom."]}, "run_times": {"this_calculation": ["r²SCAN+D4 single point, 4 runs (4 atoms): from 4 s (128 k-points, spin-polarised) to 6 s (500 k-points, spin-polarised, light settings) on 4 vCPUs (AMD EPYC), summing to 19 s.", "r²SCAN+D4 relaxation, 2 runs (4 atoms, 5 steps): 5 s (9×9×9 k-mesh) and 21 s (3,456 k-points) on 4 vCPUs (AMD EPYC).", "r²SCAN+D4 single point with band energies (4 atoms, 686 k-points, bands at 140 k-points): 7 s on 4 vCPUs (AMD EPYC).", "Together these used 3.5 vCPU-minutes."]}}